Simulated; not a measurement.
{"material": "perovskite SrTiO₃ with 3 Ba for Sr in 4 formula units, in the lowest arrangement found, as a (001) film at +2% biaxial strain", "wanted": "its permittivity, soft modes and gap, as a capacitor's dielectric", "series": ["perovskite SrTiO₃ with n times 1 Ba for Sr, in the lowest arrangement found, as a (001) film at +2% biaxial strain: the share changes", "perovskite SrTiO₃ with 3 Ba for Sr in 4 formula units, in the lowest arrangement found, as a (001) film under biaxial strain: the strain changes", "perovskite SrTiO₃ with 3 Ba for Sr in 4 formula units, in the lowest arrangement found, as a (hkl) film at +2% biaxial strain: the film's plane changes"], "method": "Plane-wave PAW DFT in VASP 6.6.1 (a patched build, r10), at 0 K and without spin, in a neutral periodic cell, SrBa₃Ti₄O₁₂. It has a cutoff of 600 eV, mostly the GW potentials, a correction for Pulay stress, and 16 k-points, moved a quarter of a step off Γ. The learned potential PET-MAD searched for distortions from 33 shaken starts, and PBEsol relaxed its lowest 2 minima and went on from the lowest. Each functional relaxed the atoms and the lattice itself, and went on downhill wherever a vibration at Γ was unstable, alone or with a strain, whose stiffness was taken from the learned potential. So only distortions with this cell's period were tried. The film is a bulk cell with no surfaces, which can stretch and shear out of its plane. Its strain is counted from the stress-free cell's lattice in the same functional, made cubic at its own volume, and is positive in tension. Force constants are by central differences: along all 57 directions in PBEsol, and along the soft and polar ones (9 in r²SCAN+rVV10 and 10 in the LDA) in the others, with PBEsol's between the rest. Optical permittivities and Born charges are by perturbation theory, which VASP doesn't have for meta-GGAs. So each permittivity that is labelled r²SCAN+rVV10 has that functional's structure and forces, but PBEsol's optical part and Born charges on that structure. For fields of 1 MV/cm, the atoms are relaxed at fixed strain under the field's forces on their zero-field Born charges, with the symmetry that the field leaves. Gaps are on a finer mesh through Γ. A hybrid's is for the r²SCAN+rVV10 structure, as PBEsol's gap there plus the hybrid's change from it on a coarse mesh. The dielectric-dependent hybrid is PBE0 with its share of exact exchange set to 1 over PBEsol's mean optical permittivity there.", "definitions": "Permittivities are relative and at fixed strain, for one domain with classical ions at 0 K, and have no part from moving walls, hopping defects or carriers. a, b and c are the conventional axes of the ideal perovskite structure, as this cell deforms them. Where it shears them, values along a, b and c are along the three perpendicular directions that lie nearest to them. A mean is a third of the trace. A numerical range is for every force constant being 0.1 eV/Å² stiffer or softer, and a permittivity is given as over a value where a direction that carries a dipole is too flat to resolve. The permittivity between two fields is the change in electric displacement over the change in field, each applied to the relaxed cell. An axis's soft mode is the lowest transverse vibration that gives at least a tenth of the ions' permittivity along it, or else the one that gives most. Where several give about a tenth, a slight change in the forces can change which that is. Even with no strain, a film's plane can split equal vibrations, and so their share. A negative frequency is an imaginary one. A polar distortion is one that allows a polarisation which the ions on their ideal sites wouldn't, and may be only a dopant's off-centring. Shifts are from the nearest ideal sites, less the anions' mean shift. Their polarisation has no part from the electrons, and includes that of the atoms that move around a dopant or vacancy, which isn't ferroelectricity. Space groups hold within 0.012 Å, and coordinations are Hoppe's effective ones. A cell's framework is the bonds of the cations on Ti's sites, up to 1.3 times each one's mean length. The cell counts as its phase while it keeps most of the ideal framework's bonds, gains few others, and keeps roughly its shape, so it may be tilted, distorted, or rebuilt around a dopant.", "known_errors": ["Against measurements, where the first method is judged by marks that were set beforehand. In these checks alone, a cell with any polar distortion counts as having a 1/ε of 0, since none of the measured crystals is ferroelectric.", "1/ε of titanates and KTaO₃ at room temperature, in r²SCAN+rVV10, PBEsol and the LDA: 5 values are off by a mean 46%, 61% and 32%, or with signs −43%, −61% and −12% (mark 20%). That misses. Scored again afterwards, with each polar cell's own permittivity: 5 values are off by a mean 36%, 42% and 32%, or with signs −33%, −41% and −12%.", "1/ε of rutile, titanates and BaZrO₃ under 50 K, in r²SCAN+rVV10, PBEsol and the LDA: 6 values are off by a mean 32%, 49% and 31%, or with signs −27%, −49% and −2.7% (mark 20%). That misses.", "1/ε between undoped oxides or their axes, in r²SCAN+rVV10, PBEsol and the LDA: 20 changes are off by 23%, 24% and 26% of their mean size (mark 50%); the sign is right in 20, 20 and 20 of 20 (mark 80%). That passes. Scored again afterwards, with each polar cell's own permittivity: 20 changes are off by 24%, 26% and 26% of their mean size; the sign is right in 20, 19 and 20 of 20.", "1/ε with doping or alloying, in rutile, perovskites and MgO, where Al in rutile has only a sign, in r²SCAN+rVV10, PBEsol and the LDA: 7 changes are off by 132%, 122% and 136% of their mean size (mark 50%); the sign is right in 8, 5 and 7 of 10 (mark 80%). That misses. Scored again afterwards, with each polar cell's own permittivity: 7 changes are off by 62%, 72% and 63% of their mean size; the sign is right in 8, 6 and 7 of 10.", "Whether a crystal, alloy or strained film is ferroelectric when cold, in r²SCAN+rVV10, PBEsol and the LDA: it's right in 17, 15 and 17 of 19 (mark 80%). That passes.", "Anatase's soft mode under strain, with no measurement on strained rutile, in r²SCAN+rVV10, PBEsol and the LDA: 3 changes are off by 113%, 121% and 62% of their mean size (mark 50%); the sign is right in 3, 3 and 3 of 3 (mark 100%). That misses.", "SrTiO₃'s permittivity between ±1 MV/cm at room temperature, from a fit that is probably extrapolated, and which of two directions in rutile a field lowers more, in r²SCAN+rVV10, PBEsol and the LDA: 1 value is off by 39%, 54% and 17%, or with signs 39%, 54% and 17% (mark 30%); the sign is right in 1, 1 and 1 of 1 (mark 100%). That misses.", "Undoped oxides' soft modes at room temperature, in r²SCAN+rVV10, PBEsol and the LDA: 11 values are off by a mean 17%, 27% and 15%, or with signs −14%, −27% and −9% (mark 15%). That misses.", "Lattice constants from rutile to RuO₂, IrO₂ and SnO₂, in r²SCAN+rVV10, PBEsol and the LDA: 6 changes are off by 10%, 17% and 16% of their mean size (mark 20%); the sign is right in 6, 6 and 6 of 6 (mark 100%). That passes.", "Undoped oxides' lattice constants at room temperature, in r²SCAN+rVV10, PBEsol and the LDA: 12 values are off by a mean 0.2%, 0.3% and 1.2%, or with signs −0.2%, −0.3% and −1.2% (mark 0.5%). That passes.", "Undoped oxides' optical permittivity, which for the first method is PBEsol's on its structure, in r²SCAN+rVV10, PBEsol and the LDA: 7 values are off by a mean 15%, 16% and 15%, or with signs 15%, 16% and 15% (mark 10%). That misses.", "Undoped oxides' gaps, mostly optical ones, in HSE06, the dielectric-dependent hybrid, r²SCAN+rVV10, PBEsol and the LDA: 18 values are off by a mean 8%, 6%, 29%, 42% and 40%, or with signs −2.6%, 3.0%, −29%, −42% and −40% (mark 10%); 11 changes are off by 38%, 20%, 38%, 48% and 43% of their mean size (mark 50%); the sign is right in 10, 11, 10, 9 and 10 of 11 (mark 80%). That passes.", "Undoped SrTiO₃ is slightly ferroelectric here in r²SCAN+rVV10 and PBEsol, but not in the LDA, so a change that undoes this can raise its permittivity. The real crystal isn't polar even when cold, because of its ions' quantum motion, which is left out here.", "A ferroelectric cell's permittivity is that of one frozen domain. So a dopant or strain that makes it more polar can lower it here, and yet raise it at room temperature, by bringing the Curie point nearer. No such permittivity has a check against measurements.", "A finer k-mesh moved a soft mode's force constant by up to 0.1 eV/Å² in rutile, anatase and SrTiO₃, which is about 3% of a permittivity of 100, and 30% of one of 1,000. Equivalent axes can differ by as much. Four cases were repeated whole on finer meshes, which moved their gaps by under 1%.", "In the first 63 repeats in Quantum ESPRESSO, with other potentials, PBEsol's 1/ε differed by a median 3%. Soft crystals differed more: KTaO₃'s permittivity was about 330 here and 2,500 there, and BaO's 109 and 75.", "A doped cell is one arrangement, and not an average over them. So the arrangement, and the cell's shape, can decide the sign of a change, and of a trend with the share.", "The learned potential slightly favours polar forms. Of the first 135 cells that were searched again from another seed, two ended lower, by 1 and 4 meV per formula unit. "], "doubts": ["Some of these results are doubtful; see the notes after them."], "static_permittivity_normal_to_the_film": {"r²SCAN+rVV10": 118, "PBEsol": 121, "LDA": 98.8}, "static_permittivity_along_a_b_c": {"r²SCAN+rVV10": [33.4, 33.4, 118], "PBEsol": [37.4, 37.4, 121], "LDA": [44.4, 44.4, 98.8]}, "mean_static_permittivity": {"r²SCAN+rVV10": 61.6, "PBEsol": 65.1, "LDA": 62.5}, "principal_static_permittivities": {"r²SCAN+rVV10": [23.5, 43.3, 118], "PBEsol": [25.9, 48.9, 121], "LDA": [30.8, 58.0, 98.8]}, "optical_permittivity_along_a_b_c": {"PBEsol on the r²SCAN+rVV10 structure": [5.56, 5.56, 6.13], "PBEsol": [5.59, 5.59, 6.15], "LDA": [5.77, 5.77, 6.29]}, "normal to the film": {"static_permittivity's_numerical_range": {"r²SCAN+rVV10": [113, 123], "PBEsol": [116, 126], "LDA": [95.6, 102]}, "permittivity_between_fields_of_±1_MV_per_cm": {"r²SCAN+rVV10": 103, "PBEsol": 106, "LDA": 90.9}, "polarisation_gained_in_each_field_uC_per_cm2": {"r²SCAN+rVV10": [9.06, 9.06], "PBEsol": [9.33, 9.33], "LDA": [7.96, 7.96]}, "energy_stored_in_each_field_J_per_cm3": {"r²SCAN+rVV10": [4.21, 4.21], "PBEsol": [4.37, 4.37], "LDA": [3.78, 3.78]}}, "soft_mode_along_a_b_c_per_cm": {"r²SCAN+rVV10": [157, 157, 133], "PBEsol": [146, 146, 126], "LDA": [81, 81, 132]}, "its_share_of_the_ions'_permittivity": {"r²SCAN+rVV10": [0.18, 0.18, 0.26], "PBEsol": [0.19, 0.19, 0.2], "LDA": [0.1, 0.1, 0.1]}, "the_cell's_lowest_and_highest_optical_vibration_per_cm": {"PBEsol": [76, 778]}, "gap_eV": {"r²SCAN+rVV10": 2.67, "PBEsol": 2.25, "LDA": 2.15, "HSE06": 3.79, "dielectric-dependent hybrid": 3.84}, "dielectric-dependent_hybrid's_share_of_exact_exchange": 0.174, "space_group": {"r²SCAN+rVV10": "Pmm2, with a polar distortion", "PBEsol": "Pmm2, with a polar distortion", "LDA": "Pmm2, with a polar distortion"}, "a_b_c_A": {"r²SCAN+rVV10": [4.058, 4.058, 3.904], "PBEsol": [4.045, 4.045, 3.894], "LDA": [4.003, 4.003, 3.863]}, "angles_deg": {"r²SCAN+rVV10": [90.0, 90.0, 90.0], "PBEsol": [90.0, 90.0, 90.0], "LDA": [90.0, 90.0, 90.0]}, "volume_per_formula_unit_A3": {"r²SCAN+rVV10": 64.28, "PBEsol": 63.71, "LDA": 61.91}, "mean_polar_shift_of_Ti_along_a_b_c_A": {"r²SCAN+rVV10": [-0.15, -0.15, 0.0], "PBEsol": [-0.149, -0.149, 0.0], "LDA": [-0.129, -0.129, 0.0]}, "polarisation_of_the_ions'_shifts_by_formal_charges_uC_per_cm2": {"r²SCAN+rVV10": 28.0, "PBEsol": 28.4, "LDA": 25.4}, "mean_angle_at_the_anions_that_join_octahedra_deg": {"r²SCAN+rVV10": 171.2, "PBEsol": 171.1, "LDA": 172.1}, "as_a_film": {"normal_along_a_b_c": [0.0, 0.0, 1.0], "mean_stress_in_the_plane_GPa": {"r²SCAN+rVV10": 2.8, "PBEsol": 2.8, "LDA": 3.8}, "energy_over_the_stress-free_cell_meV_per_formula_unit": {"r²SCAN+rVV10": 20.3, "PBEsol": 19.9, "LDA": 28.6}}, "what_explains_them_in_r²SCAN+rVV10": {"by_element": {"Ba": {"mean_bond_A": 2.836, "shortest_bond_A": 2.755, "coordination": 11.8, "largest_shift_A": 0.13, "mean_PBEsol_born_charge_along_a_b_c_e": [2.82, 2.82, 2.72]}, "Sr": {"mean_bond_A": 2.786, "shortest_bond_A": 2.641, "coordination": 11.4, "largest_shift_A": 0.18, "mean_PBEsol_born_charge_along_a_b_c_e": [2.64, 2.64, 2.57]}, "Ti": {"mean_bond_A": 1.938, "shortest_bond_A": 1.851, "coordination": 5.0, "largest_shift_A": 0.22, "mean_PBEsol_born_charge_along_a_b_c_e": [5.66, 5.66, 6.88]}, "O": {"largest_shift_A": 0.06, "mean_PBEsol_born_charge_along_a_b_c_e": [-2.81, -2.81, -3.19]}}, "framework's_bonds": {"ideal": 24, "lost": 0, "new": 0}, "valence_edge": {"over_the_mean_potential_at_the_oxygen_cores_eV": 122.15, "elements'_shares": {"O": 0.99}}, "conduction_edge": {"over_the_mean_potential_at_the_oxygen_cores_eV": 124.82, "elements'_shares": {"Ti": 0.91, "O": 0.07}}}, "changes": {"from": "perovskite SrTiO₃ with 3 Ba for Sr in 4 formula units, in the lowest arrangement found, as a (001) film at 0% biaxial strain", "1000 over the static permittivity normal to the film": {"r²SCAN+rVV10": -5.7, "PBEsol": -4.4, "LDA": 3.8, "methods_agree_on_the_sign": "no"}, "1000 over the mean static permittivity": {"r²SCAN+rVV10": 2.0, "PBEsol": 2.7, "LDA": 9.2, "methods_agree_on_the_sign": "yes"}, "the permittivity between fields of ±1 MV/cm normal to the film": {"r²SCAN+rVV10": -174.0, "PBEsol": -174.0, "LDA": -159.1, "methods_agree_on_the_sign": "yes"}, "the gap, in eV": {"r²SCAN+rVV10": 0.04, "PBEsol": 0.03, "LDA": 0.12, "HSE06": 0.05, "dielectric-dependent hybrid": 0.11, "methods_agree_on_the_sign": "yes"}}, "r²SCAN+rVV10_structure": {"cell_A": [[4.058, 4.058, 0.0], [4.058, -4.058, 0.0], [0.0, 0.0, -7.809]], "fractional_positions": {"Ba": "0.9902 0.0000 0.5000; 0.4913 0.5000 0.5000; 0.4915 0.5000 0.0000", "Sr": "0.9800 0.0000 0.0000", "Ti": "0.9764 0.5000 0.7524; 0.9764 0.5000 0.2476; 0.4740 0.0000 0.7525; 0.4740 0.0000 0.2475", "O": "0.0113 0.5000 0.5000; 0.0113 0.5000 0.0000; 0.2595 0.2410 0.7544; 0.5088 0.0000 0.5000; 0.2595 0.2410 0.2456; 0.5197 0.0000 0.0000; 0.2595 0.7590 0.7544; 0.2595 0.7590 0.2456; 0.7643 0.2553 0.7538; 0.7643 0.7447 0.7538; 0.7643 0.2553 0.2462; 0.7643 0.7447 0.2462"}}, "notes_on_the_results": {"doubts": ["The dopants have one of several orientations to the film, the same at every strain. In the stress-free cell, PBEsol's permittivity is 88.6 normal to this plane, and 73.4 to 88.6 over the planes that are equivalent without dopants or distortions.", "In r²SCAN+rVV10, PBEsol and the LDA the cell is polar, so its permittivity may be a frozen ferroelectric's, and far from that at room temperature."]}, "run_times": ["a search with the learned potential PET-MAD, 2 runs (20 atoms): 92 to 95 s each on 16 vCPUs (AMD EPYC).", "PBEsol relaxation in VASP, 7 runs (20 atoms): 146 to 537 s each on 16 vCPUs (AMD EPYC, Intel Xeon).", "PBEsol forces on displaced atoms in VASP, 7 runs (20 atoms): 820 to 1,445 s each on 16 vCPUs (AMD EPYC, Intel Xeon).", "r²SCAN+rVV10 relaxation in VASP, 2 runs (20 atoms): 1,012 to 1,210 s each on 16 vCPUs (AMD EPYC).", "PBEsol permittivity and Born charges by perturbation theory in VASP, 3 runs (20 atoms): 1,066 to 1,709 s each on 16 vCPUs (AMD EPYC).", "r²SCAN+rVV10 forces on displaced atoms in VASP, 8 runs (20 atoms): 607 to 1,158 s each on 16 vCPUs (AMD EPYC, Intel Xeon).", "r²SCAN+rVV10 relaxation under constant forces in VASP (20 atoms): 888 s on 16 vCPUs (Intel Xeon).", "r²SCAN+rVV10 levels on a fine mesh in VASP (20 atoms): 288 s on 16 vCPUs (Intel Xeon).", "PBEsol relaxation under constant forces in VASP (20 atoms): 157 s on 16 vCPUs (Intel Xeon).", "PBEsol levels on a fine mesh in VASP, 3 runs (20 atoms): 157 to 232 s each on 16 vCPUs (AMD EPYC).", "LDA relaxation in VASP, 2 runs (20 atoms): 226 to 351 s each on 16 vCPUs (AMD EPYC).", "LDA forces on displaced atoms in VASP, 4 runs (20 atoms): 159 to 752 s each on 16 vCPUs (AMD EPYC, Intel Xeon).", "LDA permittivity and Born charges by perturbation theory in VASP (20 atoms): 1,026 s on 16 vCPUs (AMD EPYC).", "LDA relaxation under constant forces in VASP (20 atoms): 189 s on 16 vCPUs (AMD EPYC).", "LDA levels on a fine mesh in VASP (20 atoms): 165 s on 16 vCPUs (AMD EPYC).", "HSE06 single point in VASP, 2 runs (20 atoms): 292 to 463 s each on 32 vCPUs (AMD EPYC, Intel Xeon).", "dielectric-dependent hybrid single point in VASP (20 atoms): 407 s on 32 vCPUs (AMD EPYC)."]}